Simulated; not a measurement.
{"material": "amorphous SiO₂/largely crystalline HfO₂ with an oxide layer of 50% Lu and 50% Mg", "family": "dipole layers between amorphous silica and largely crystalline hafnia", "design": {"dopant": "Mg", "codopant": "Lu", "share": 50}, "added_cations_1e14_per_cm2": {"Lu": 3.63, "Mg": 3.63}, "method": "Learned potentials made this structure. NEP89 quenched the two films, and PET-MAD relaxed them, and then, with every mass set to 25 u, melted the middle of the stack at 5000 K, held it at 3200 K for 4.5 ps, cooled it to 1400 K in 9 ps and then to 100 K, and relaxed it. r²SCAN at 500 eV (PAW, Γ point, dipole correction) then relaxed it for up to 12 steps, towards 0.12 eV/Å. Atoms tagged 0 stayed where the potentials put them, and those tagged 2 moved as one body. The undoped stacks' and crystalline oxides' values were calculated beforehand in the DFT code, with the same PAW files. A threshold shift is the vacuum step of a blank, which is the same stack with a layer of HfO₂, less this stack's.", "check_against_measurements": "This method missed its check: for six elements, differences between mean shifts were 0.32 V off, where 0.25 was allowed and predicting no change gives 0.44. That supports a large change's direction, and not its size. The other quantities are unchecked. No measured shift was compared for Lu.", "limits": "There is no silicon channel, gate metal or fixed charge, and the layer was put at the interface by hand. The potentials have no explicit long-range electrostatics. PET-MAD's energies favour large dipoles more than r²SCAN's do, so it probably exaggerates differences between layers. The slab's free faces can set its gap. The melt's height is fixed by an assumed volume for each oxide, which the added thickness mostly repeats.", "note": "This is one small glass. Its step scatters from glass to glass by 0.6 to 1.2 V, depending on the layer, so only the mean of many is a prediction. A state's shares are as the DFT code divides it among the atoms, and another division would give other shares.", "zero_of_the_shifts": "The blank only adds HfO₂ to HfO₂, which should shift nothing, yet its vacuum step lies 0.26 ± 0.05 V from that of the stack with no layer, for an unknown cause. So the zero of these shifts is unsure by about that much, and those from the blank were mostly more negative than the measured ones.", "threshold_shift_of_all_cells_V": {"mean": -0.289, "standard_error": 0.077, "cells": 128, "mean_from_the_stack_with_no_layer": -0.025}, "r2SCAN": {"vacuum_step_hafnia_less_silica_eV": -1.298, "slab_gap_eV": 4.006, "highest_filled_state_shares": {"O": 0.94, "Si": 0.0, "Hf": 0.04, "Lu": 0.01, "Mg": 0.01}, "lowest_empty_state_shares": {"O": 0.39, "Si": 0.0, "Hf": 0.6, "Lu": 0.0, "Mg": 0.0}, "threshold_shift_V": 0.531, "largest_force_left_eV_per_angstrom": 0.081, "dopants": {"Lu": {"effective_coordination_number": 5.45, "oxygen_bond_angstrom": 2.218, "share_of_its_oxygens_on_Si": 0.61, "share_of_its_oxygens_on_Hf": 0.44}, "Mg": {"effective_coordination_number": 4.24, "oxygen_bond_angstrom": 2.023, "share_of_its_oxygens_on_Si": 0.44, "share_of_its_oxygens_on_Hf": 0.72}}, "Si_O_Si_bridges": 42, "oxygens_on_one_Si": 13, "O_O_bonds": 0}, "structure_from_the_learned_potentials": {"cell_angstrom": [10.5, 10.5, 29.0], "elements": "O Si Si O O Si Si O O Si O O O O O O Si Si O O O O O Si O O O O O Si O O Si Si Si O O O O O Si O Si O O Si O Si O O O O O O Si Si Si O Si O Si O O O O O Si Si Si O O O O O Hf O O O O O Hf O Hf O Hf O O O O Hf O O O O O Hf O Hf Hf O Hf O O Hf Hf O O O O Hf O O Hf O O Hf Hf O Hf Hf O Hf Hf O O O Hf O O O O Hf O Hf O O Hf Hf O O O O O O O Lu O O O O Lu Lu O Lu O Mg Mg Mg O Mg O O", "tags": "100010010110110111110011000011111010011100101100100110011100101100100111222212212121221211222221122221211212112212211212111111212112211222111111111111111111111111", "positions_angstrom": [[1.551, 2.732, 11.258], [0.858, 0.258, 6.855], [0.683, 7.931, 6.507], [0.767, 7.976, 8.138], [9.143, 4.947, 11.845], [5.648, 7.048, 6.762], [1.409, 3.101, 6.92], [7.862, 4.206, 15.7], [6.904, 7.275, 5.71], [1.322, 3.082, 12.851], [9.35, 9.593, 13.234], [8.52, 2.298, 8.383], [4.87, 2.419, 12.402], [5.16, 0.045, 11.704], [2.857, 6.079, 8.227], [2.01, 1.989, 13.884], [7.612, 5.561, 16.469], [4.975, 1.589, 11.046], [8.722, 7.522, 11.574], [2.136, 8.968, 10.267], [10.346, 3.455, 6.662], [1.143, 9.414, 5.973], [2.204, 4.377, 13.329], [9.382, 9.01, 11.629], [4.306, 6.373, 6.106], [8.108, 4.556, 7.161], [7.948, 8.412, 7.794], [8.141, 2.042, 5.91], [7.912, 9.893, 11.395], [7.605, 2.559, 9.71], [0.507, 8.29, 12.248], [2.017, 6.497, 10.847], [5.379, 6.666, 11.7], [8.178, 8.204, 6.174], [6.381, 9.505, 11.26], [1.36, 10.481, 8.378], [1.685, 6.778, 5.98], [3.677, 1.767, 10.061], [6.127, 9.263, 9.708], [1.415, 7.274, 15.24], [8.206, 0.493, 6.463], [6.148, 6.028, 7.91], [8.878, 3.389, 12.288], [6.993, 0.261, 7.558], [3.04, 8.164, 12.73], [8.244, 9.955, 14.419], [1.627, 2.932, 8.507], [8.802, 3.104, 6.986], [10.077, 9.409, 10.166], [5.395, 8.51, 7.491], [6.852, 3.969, 9.412], [8.685, 2.557, 10.91], [4.54, 6.579, 10.324], [9.749, 0.4, 6.978], [2.838, 5.842, 6.633], [2.484, 2.892, 9.929], [8.311, 6.084, 11.076], [6.783, 5.817, 11.618], [6.639, 9.308, 8.227], [1.596, 1.596, 6.287], [1.949, 7.995, 11.549], [2.412, 4.269, 6.348], [5.824, 8.194, 12.074], [6.339, 1.64, 10.142], [9.667, 7.594, 5.984], [8.064, 9.692, 5.468], [3.142, 5.891, 9.821], [0.899, 9.18, 9.228], [7.376, 5.182, 8.478], [8.372, 6.015, 9.457], [10.23, 3.011, 13.081], [3.255, 4.308, 10.064], [4.669, 6.505, 21.72], [4.339, 8.254, 23.531], [3.19, 10.005, 23.105], [7.148, 4.755, 23.485], [0.128, 1.653, 16.533], [9.592, 8.258, 23.528], [7.19, 10.008, 21.525], [2.583, 10.466, 17.437], [0.527, 1.255, 21.999], [6.596, 1.272, 16.629], [5.783, 4.754, 22.006], [6.335, 5.616, 17.555], [3.193, 3.005, 23.103], [1.896, 4.76, 23.481], [3.216, 4.934, 18.972], [7.196, 6.499, 21.523], [8.912, 8.974, 15.555], [6.776, 9.762, 19.235], [4.666, 3.005, 21.712], [4.665, 10.008, 21.72], [9.918, 6.509, 21.715], [1.894, 1.255, 23.471], [9.591, 4.76, 23.532], [4.685, 1.301, 17.451], [8.408, 8.12, 19.504], [8.446, 6.505, 23.108], [5.781, 1.257, 22.01], [9.589, 1.251, 23.527], [8.445, 3.006, 23.113], [5.027, 10.075, 18.364], [1.941, 3.009, 21.519], [2.527, 10.435, 19.5], [3.628, 6.807, 19.69], [7.197, 3.006, 21.527], [4.109, 8.388, 15.329], [9.917, 3.009, 21.723], [1.062, 1.263, 19.784], [1.884, 1.247, 15.862], [9.911, 10.005, 21.71], [7.15, 8.255, 23.477], [8.67, 1.415, 16.918], [1.941, 10.002, 21.518], [1.945, 6.505, 21.518], [6.888, 3.234, 19.395], [7.176, 6.485, 19.378], [4.336, 1.26, 23.531], [5.33, 7.327, 16.478], [3.193, 6.504, 23.106], [6.968, 6.566, 15.307], [2.198, 8.495, 16.64], [2.237, 3.146, 19.335], [4.174, 5.752, 15.775], [8.224, 4.874, 19.715], [0.497, 8.463, 17.643], [0.532, 4.759, 22.004], [8.847, 6.188, 17.373], [1.898, 8.257, 23.475], [3.645, 1.557, 19.489], [2.471, 8.367, 19.736], [8.444, 10.004, 23.107], [7.147, 1.259, 23.486], [9.044, 8.371, 17.546], [5.616, 7.952, 19.933], [4.338, 4.751, 23.526], [0.531, 8.259, 22.0], [5.779, 8.256, 22.007], [1.68, 9.871, 15.116], [8.481, 10.317, 18.1], [5.75, 4.958, 19.99], [6.83, 8.218, 17.572], [3.752, 7.424, 17.761], [4.225, 0.934, 15.244], [6.63, 9.963, 14.091], [4.35, 9.74, 13.812], [5.228, 3.503, 14.916], [0.672, 4.326, 19.707], [4.756, 5.944, 12.984], [6.486, 1.244, 19.847], [2.937, 6.273, 14.153], [6.448, 4.876, 13.983], [8.518, 2.9, 18.194], [6.403, 1.765, 14.559], [7.552, 3.213, 13.171], [3.736, 3.029, 13.832], [0.349, 8.67, 14.257], [4.284, 4.388, 17.185], [2.851, 2.68, 17.18], [9.661, 4.493, 18.573], [5.413, 3.071, 18.06], [8.492, 1.008, 14.857]]}, "structure_after_r2SCAN": {"cell_angstrom": [10.5, 10.5, 29.0], "elements": "O Si Si O O Si Si O O Si O O O O O O Si Si O O O O O Si O O O O O Si O O Si Si Si O O O O O Si O Si O O Si O Si O O O O O O Si Si Si O Si O Si O O O O O Si Si Si O O O O O Hf O O O O O Hf O Hf O Hf O O O O Hf O O O O O Hf O Hf Hf O Hf O O Hf Hf O O O O Hf O O Hf O O Hf Hf O Hf Hf O Hf Hf O O O Hf O O O O Hf O Hf O O Hf Hf O O O O O O O Lu O O O O Lu Lu O Lu O Mg Mg Mg O Mg O O", "tags": "100010010110110111110011000011111010011100101100100110011100101100100111222212212121221211222221122221211212112212211212111111212112211222111111111111111111111111", "positions_angstrom": [[1.58, 2.832, 11.182], [0.858, 0.258, 6.855], [0.683, 7.931, 6.507], [0.767, 7.976, 8.138], [9.245, 5.0, 11.792], [5.648, 7.048, 6.762], [1.409, 3.101, 6.92], [8.144, 4.436, 15.457], [6.904, 7.275, 5.71], [1.387, 3.069, 12.785], [9.589, 9.755, 13.052], [8.52, 2.298, 8.383], [4.943, 2.41, 12.38], [5.144, 0.027, 11.713], [2.857, 6.079, 8.227], [2.093, 1.859, 13.651], [7.934, 5.828, 16.157], [5.007, 1.566, 11.028], [8.696, 7.566, 11.502], [2.128, 8.89, 10.249], [10.346, 3.455, 6.662], [1.143, 9.414, 5.973], [2.273, 4.306, 13.392], [9.38, 9.036, 11.563], [4.306, 6.373, 6.106], [8.108, 4.556, 7.161], [7.948, 8.412, 7.794], [8.141, 2.042, 5.91], [7.902, 9.903, 11.386], [7.628, 2.572, 9.717], [0.499, 8.102, 12.191], [2.092, 6.368, 10.825], [5.435, 6.622, 11.543], [8.178, 8.204, 6.174], [6.372, 9.474, 11.287], [1.36, 10.481, 8.378], [1.685, 6.778, 5.98], [3.687, 1.718, 10.067], [6.139, 9.286, 9.711], [1.705, 7.334, 15.239], [8.206, 0.493, 6.463], [6.148, 6.028, 7.91], [8.947, 3.451, 12.25], [6.993, 0.261, 7.558], [3.016, 8.086, 12.66], [8.48, 10.069, 14.248], [1.627, 2.932, 8.507], [8.802, 3.104, 6.986], [10.089, 9.454, 10.141], [5.395, 8.51, 7.491], [6.852, 3.969, 9.412], [8.739, 2.594, 10.887], [4.608, 6.602, 10.161], [9.749, 0.4, 6.978], [2.838, 5.842, 6.633], [2.544, 2.891, 9.881], [8.375, 6.104, 11.02], [6.848, 5.794, 11.516], [6.639, 9.308, 8.227], [1.596, 1.596, 6.287], [1.926, 7.864, 11.484], [2.412, 4.269, 6.348], [5.844, 8.12, 12.003], [6.377, 1.628, 10.148], [9.667, 7.594, 5.984], [8.064, 9.692, 5.468], [3.227, 5.838, 9.773], [0.899, 9.18, 9.228], [7.376, 5.182, 8.478], [8.423, 6.007, 9.403], [10.299, 3.059, 13.045], [3.41, 4.254, 9.961], [4.88, 6.709, 21.392], [4.55, 8.458, 23.203], [3.402, 10.208, 22.777], [7.359, 4.959, 23.156], [0.233, 1.823, 16.305], [9.803, 8.461, 23.2], [7.402, 10.212, 21.197], [2.765, 10.61, 17.177], [0.738, 1.459, 21.67], [6.727, 1.444, 16.349], [5.995, 4.958, 21.678], [6.62, 5.859, 17.205], [3.405, 3.208, 22.774], [2.107, 4.964, 23.153], [3.435, 5.097, 18.64], [7.408, 6.703, 21.195], [9.257, 9.128, 15.362], [6.972, 9.984, 18.923], [4.878, 3.209, 21.384], [4.876, 10.211, 21.392], [10.129, 6.712, 21.387], [2.106, 1.459, 23.143], [9.802, 4.964, 23.203], [4.842, 1.519, 17.159], [8.659, 8.341, 19.272], [8.658, 6.709, 22.78], [5.993, 1.461, 21.682], [9.8, 1.454, 23.198], [8.656, 3.21, 22.785], [5.227, 10.266, 18.027], [2.152, 3.213, 21.19], [2.75, 10.623, 19.22], [3.951, 6.903, 19.346], [7.408, 3.209, 21.199], [4.298, 8.754, 15.191], [10.128, 3.213, 21.395], [1.268, 1.441, 19.478], [1.967, 1.335, 15.717], [10.122, 10.209, 21.382], [7.361, 8.458, 23.149], [8.776, 1.636, 16.637], [2.152, 10.206, 21.19], [2.157, 6.708, 21.19], [7.074, 3.458, 19.09], [7.418, 6.722, 19.054], [4.547, 1.463, 23.203], [5.707, 7.678, 16.062], [3.404, 6.708, 22.778], [7.306, 6.811, 14.974], [2.548, 8.564, 16.582], [2.438, 3.342, 18.972], [4.687, 6.011, 15.299], [8.425, 5.093, 19.415], [0.776, 8.724, 17.486], [0.743, 4.963, 21.676], [9.136, 6.447, 17.104], [2.109, 8.461, 23.147], [3.848, 1.751, 19.175], [2.831, 8.531, 19.222], [8.656, 10.208, 22.779], [7.359, 1.463, 23.158], [9.353, 8.617, 17.372], [5.868, 8.168, 19.618], [4.549, 4.954, 23.198], [0.742, 8.462, 21.672], [5.991, 8.46, 21.678], [1.906, 9.924, 14.857], [8.683, 10.548, 17.827], [5.922, 5.237, 19.644], [7.123, 8.441, 17.303], [4.179, 7.424, 17.411], [4.25, 1.148, 15.023], [6.892, 9.944, 14.002], [3.759, 9.974, 13.656], [5.348, 3.538, 14.909], [0.883, 4.526, 19.373], [4.719, 5.788, 12.692], [6.667, 1.456, 19.533], [3.05, 6.248, 13.984], [6.453, 4.988, 13.911], [8.679, 3.108, 17.923], [6.483, 1.721, 14.242], [7.58, 3.308, 13.077], [3.83, 2.95, 13.873], [0.494, 8.654, 14.196], [4.801, 4.671, 16.762], [2.925, 2.804, 16.894], [9.854, 4.694, 18.26], [5.578, 3.275, 17.806], [8.648, 1.152, 14.612]]}, "run_times": ["melt and quench of 2 cells with the learned potential PET-MAD, 64 runs (162 atoms): 2,270 to 4,951 s each on 4 vCPUs (AMD EPYC, Intel Xeon).", "r²SCAN relaxation, 128 runs (162 atoms): 87 to 965 s each on 16 vCPUs (AMD EPYC, Intel Xeon).", "HSE06 single point, 4 runs (162 atoms): 624 to 1,263 s each on 16 vCPUs (AMD EPYC, Intel Xeon)."]}